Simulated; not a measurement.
{"material": "amorphous SiO₂/largely crystalline HfO₂ with an oxide layer of 50% W and 50% Zr", "family": "dipole layers between amorphous silica and largely crystalline hafnia", "design": {"dopant": "W", "codopant": "Zr", "share": 50}, "added_cations_1e14_per_cm2": {"W": 3.63, "Zr": 3.63}, "method": "Learned potentials made this structure. NEP89 quenched the two films, and PET-MAD relaxed them, and then, with every mass set to 25 u, melted the middle of the stack at 5000 K, held it at 3200 K for 4.5 ps, cooled it to 1400 K in 9 ps and then to 100 K, and relaxed it. r²SCAN at 500 eV (PAW, Γ point, dipole correction) then relaxed it for up to 12 steps, towards 0.12 eV/Å. Atoms tagged 0 stayed where the potentials put them, and those tagged 2 moved as one body. The undoped stacks' and crystalline oxides' values were calculated beforehand in the DFT code, with the same PAW files. A threshold shift is the vacuum step of a blank, which is the same stack with a layer of HfO₂, less this stack's.", "check_against_measurements": "This method missed its check: for six elements, differences between mean shifts were 0.32 V off, where 0.25 was allowed and predicting no change gives 0.44. That supports a large change's direction, and not its size. The other quantities are unchecked. No measured shift was compared for W. No measured shift was compared for Zr.", "limits": "There is no silicon channel, gate metal or fixed charge, and the layer was put at the interface by hand. The potentials have no explicit long-range electrostatics. PET-MAD's energies favour large dipoles more than r²SCAN's do, so it probably exaggerates differences between layers. The slab's free faces can set its gap. The melt's height is fixed by an assumed volume for each oxide, which the added thickness mostly repeats.", "note": "This is one small glass. Its step scatters from glass to glass by 0.6 to 1.2 V, depending on the layer, so only the mean of many is a prediction. A state's shares are as the DFT code divides it among the atoms, and another division would give other shares.", "zero_of_the_shifts": "The blank only adds HfO₂ to HfO₂, which should shift nothing, yet its vacuum step lies 0.26 ± 0.05 V from that of the stack with no layer, for an unknown cause. So the zero of these shifts is unsure by about that much, and those from the blank were mostly more negative than the measured ones. This layer's mean shift is negative from the blank and positive from the stack with no layer, so the calculation doesn't show which way it moves a threshold.", "threshold_shift_of_all_cells_V": {"mean": -0.053, "standard_error": 0.065, "cells": 128, "mean_from_the_stack_with_no_layer": 0.211}, "r2SCAN": {"vacuum_step_hafnia_less_silica_eV": -0.374, "slab_gap_eV": 2.359, "highest_filled_state_shares": {"Si": 0.0, "O": 0.93, "Hf": 0.07, "W": 0.0, "Zr": 0.0}, "lowest_empty_state_shares": {"Si": 0.0, "O": 0.38, "Hf": 0.03, "W": 0.56, "Zr": 0.02}, "threshold_shift_V": -0.477, "largest_force_left_eV_per_angstrom": 0.118, "dopants": {"W": {"effective_coordination_number": 4.65, "oxygen_bond_angstrom": 1.841, "share_of_its_oxygens_on_Si": 0.21, "share_of_its_oxygens_on_Hf": 0.42}, "Zr": {"effective_coordination_number": 5.26, "oxygen_bond_angstrom": 2.072, "share_of_its_oxygens_on_Si": 0.25, "share_of_its_oxygens_on_Hf": 0.4}}, "Si_O_Si_bridges": 41, "oxygens_on_one_Si": 13, "O_O_bonds": 0}, "structure_from_the_learned_potentials": {"cell_angstrom": [10.5, 10.5, 30.0], "elements": "Si O Si O O O O O O Si O O O O Si Si O Si O Si O O O O Si O Si Si O O Si O O Si Si Si O O O Si O Si O O O Si Si Si Si O O O O O O O O O O O Si Si O O Si O O Si O O O O O O O Hf Hf O O Hf O O O Hf O O Hf O Hf O O Hf O Hf O O Hf Hf O O Hf O O Hf O O O O Hf Hf Hf O O O O O Hf O Hf O O O O O O O O Hf Hf O O O Hf Hf Hf O O O O O O Hf Hf O W Zr Zr O O O O W O O W O O O O O Zr O O O Zr O O O O O O W", "tags": "0001010000110101000111100111100111110110010100100001100100011101111000111121211111212121212121111122121121212222111221222221121112212212122212221111111111111111111111111111", "positions_angstrom": [[9.522, 5.212, 6.429], [1.116, 10.161, 7.639], [8.882, 2.516, 6.422], [10.424, 7.902, 12.624], [2.77, 6.05, 5.596], [8.302, 2.647, 12.682], [8.828, 3.955, 5.645], [6.67, 3.954, 8.995], [2.35, 8.626, 5.714], [1.227, 9.735, 6.05], [0.197, 5.606, 11.538], [7.537, 3.349, 17.301], [7.623, 1.512, 6.155], [4.253, 8.274, 10.043], [9.323, 7.994, 6.369], [3.385, 4.423, 9.181], [2.025, 3.406, 5.334], [4.542, 7.228, 8.88], [2.175, 1.933, 7.385], [3.692, 9.764, 10.355], [8.974, 1.549, 10.276], [1.02, 1.809, 9.687], [2.679, 2.054, 11.892], [5.944, 7.46, 8.061], [6.15, 8.318, 6.681], [4.991, 0.192, 10.287], [9.113, 5.777, 11.269], [9.966, 7.972, 9.461], [2.768, 10.499, 9.287], [8.635, 5.38, 7.796], [1.447, 2.0, 5.927], [7.352, 10.288, 10.973], [6.353, 2.238, 10.856], [3.884, 9.873, 16.473], [8.154, 2.918, 14.3], [1.63, 2.735, 10.916], [1.71, 0.561, 5.207], [4.257, 3.092, 9.421], [3.349, 9.305, 19.25], [3.375, 7.465, 6.165], [9.518, 6.581, 5.586], [9.197, 2.704, 11.352], [7.717, 8.217, 6.261], [4.292, 5.74, 9.502], [3.365, 7.484, 7.79], [2.111, 4.739, 6.31], [0.919, 7.061, 11.619], [8.258, 4.146, 8.772], [6.875, 0.624, 7.321], [3.033, 4.495, 7.606], [9.944, 7.774, 7.875], [7.658, 4.398, 14.613], [0.219, 2.962, 11.748], [5.924, 9.937, 6.773], [8.842, 2.826, 8.02], [9.612, 9.467, 9.939], [4.935, 7.755, 5.71], [0.576, 4.932, 6.809], [10.242, 9.147, 5.68], [0.937, 7.649, 10.109], [8.45, 0.064, 9.808], [5.781, 2.669, 9.412], [5.98, 1.523, 8.313], [8.898, 6.894, 10.121], [6.041, 0.708, 11.372], [8.813, 4.226, 10.421], [1.066, 2.356, 17.168], [1.67, 0.915, 8.537], [10.326, 1.927, 6.05], [8.086, 10.448, 8.166], [2.129, 4.139, 10.186], [7.835, 0.526, 17.198], [6.835, 6.602, 19.0], [3.535, 3.929, 18.849], [1.441, 4.703, 24.789], [1.615, 10.361, 19.009], [8.446, 6.148, 23.259], [6.239, 1.651, 18.896], [8.337, 1.513, 21.099], [10.271, 7.406, 20.722], [9.727, 2.845, 14.84], [1.33, 3.522, 20.672], [6.689, 2.312, 22.783], [10.278, 2.218, 20.587], [1.434, 2.259, 24.726], [6.832, 4.206, 19.68], [3.19, 3.555, 24.365], [1.505, 6.453, 21.172], [6.691, 3.562, 24.369], [10.19, 0.714, 19.121], [4.944, 9.953, 24.785], [3.034, 2.648, 20.654], [10.188, 7.555, 22.768], [3.169, 7.779, 20.622], [8.713, 8.853, 20.348], [2.402, 10.255, 17.04], [8.72, 9.849, 18.551], [5.01, 10.396, 19.438], [6.694, 10.282, 22.972], [8.447, 9.96, 24.783], [6.531, 2.511, 20.726], [3.194, 5.026, 22.973], [3.454, 6.609, 19.009], [6.874, 7.835, 20.648], [10.191, 10.281, 22.962], [1.524, 0.994, 21.027], [3.189, 2.305, 22.778], [9.462, 3.6, 19.4], [4.944, 0.896, 23.263], [10.194, 8.809, 24.351], [1.442, 0.893, 23.251], [10.183, 2.309, 22.772], [1.228, 8.8, 20.328], [4.004, 10.244, 14.93], [8.436, 6.414, 21.188], [8.442, 2.267, 24.735], [4.944, 6.144, 23.262], [4.798, 3.702, 20.96], [3.195, 8.807, 24.356], [6.704, 7.56, 22.777], [3.198, 7.553, 22.773], [3.196, 10.278, 22.965], [4.938, 4.705, 24.793], [1.594, 9.66, 13.983], [4.99, 6.407, 21.11], [1.444, 7.512, 24.721], [5.105, 8.879, 20.875], [8.306, 6.226, 14.633], [8.348, 4.883, 18.582], [8.454, 7.516, 24.734], [6.693, 5.033, 22.98], [4.991, 1.117, 21.099], [8.442, 0.9, 23.257], [1.443, 6.139, 23.255], [5.022, 5.212, 19.51], [4.937, 2.262, 24.739], [10.27, 0.209, 15.727], [4.949, 7.513, 24.732], [8.443, 4.71, 24.79], [10.193, 5.026, 22.969], [5.259, 5.831, 17.298], [6.699, 8.81, 24.361], [10.189, 3.556, 24.361], [1.445, 9.953, 24.776], [0.509, 1.74, 15.575], [6.313, 7.623, 17.196], [3.308, 6.344, 16.926], [1.241, 6.643, 17.276], [8.363, 8.265, 17.234], [6.641, 9.196, 18.893], [3.122, 1.396, 19.006], [1.25, 7.983, 14.072], [2.853, 4.542, 16.265], [5.086, 0.139, 17.293], [6.622, 1.875, 16.948], [10.198, 7.423, 15.182], [8.271, 5.981, 12.582], [6.837, 7.238, 15.266], [5.368, 0.728, 12.808], [1.985, 1.736, 14.588], [3.145, 2.881, 17.258], [2.457, 7.313, 15.196], [0.064, 8.924, 17.968], [7.215, 1.876, 15.086], [3.365, 0.58, 13.229], [2.189, 7.082, 12.626], [8.91, 5.788, 16.663], [4.967, 2.556, 16.481], [9.752, 6.466, 18.904], [3.058, 9.726, 11.824], [4.376, 8.279, 16.749], [10.099, 7.272, 17.221]]}, "structure_after_r2SCAN": {"cell_angstrom": [10.5, 10.5, 30.0], "elements": "Si O Si O O O O O O Si O O O O Si Si O Si O Si O O O O Si O Si Si O O Si O O Si Si Si O O O Si O Si O O O Si Si Si Si O O O O O O O O O O O Si Si O O Si O O Si O O O O O O O Hf Hf O O Hf O O O Hf O O Hf O Hf O O Hf O Hf O O Hf Hf O O Hf O O Hf O O O O Hf Hf Hf O O O O O Hf O Hf O O O O O O O O Hf Hf O O O Hf Hf Hf O O O O O O Hf Hf O W Zr Zr O O O O W O O W O O O O O Zr O O O Zr O O O O O O W", "tags": "0001010000110101000111100111100111110110010100100001100100011101111000111121211111212121212121111122121121212222111221222221121112212212122212221111111111111111111111111111", "positions_angstrom": [[9.522, 5.212, 6.429], [1.116, 10.161, 7.639], [8.882, 2.516, 6.422], [10.594, 7.92, 12.615], [2.77, 6.05, 5.596], [8.37, 2.688, 12.682], [8.828, 3.955, 5.645], [6.67, 3.954, 8.995], [2.35, 8.626, 5.714], [1.227, 9.735, 6.05], [0.296, 5.627, 11.457], [7.733, 3.462, 17.281], [7.623, 1.512, 6.155], [4.248, 8.276, 10.034], [9.323, 7.994, 6.369], [3.401, 4.419, 9.176], [2.025, 3.406, 5.334], [4.542, 7.228, 8.88], [2.175, 1.933, 7.385], [3.72, 9.78, 10.341], [8.997, 1.57, 10.267], [1.031, 1.805, 9.687], [2.732, 2.046, 11.858], [5.944, 7.46, 8.061], [6.15, 8.318, 6.681], [5.05, 0.16, 10.266], [9.205, 5.794, 11.252], [10.02, 8.0, 9.456], [2.808, 10.524, 9.263], [8.635, 5.38, 7.796], [1.447, 2.0, 5.927], [7.408, 10.281, 10.966], [6.388, 2.224, 10.836], [4.174, 9.955, 16.456], [8.325, 2.956, 14.307], [1.668, 2.729, 10.909], [1.71, 0.561, 5.207], [4.271, 3.09, 9.412], [3.676, 9.38, 19.232], [3.375, 7.465, 6.165], [9.518, 6.581, 5.586], [9.24, 2.725, 11.342], [7.717, 8.217, 6.261], [4.305, 5.738, 9.492], [3.365, 7.484, 7.79], [2.111, 4.739, 6.31], [1.03, 7.076, 11.572], [8.258, 4.146, 8.772], [6.875, 0.624, 7.321], [3.033, 4.495, 7.606], [9.944, 7.774, 7.875], [7.898, 4.448, 14.651], [0.262, 2.978, 11.733], [5.924, 9.937, 6.773], [8.842, 2.826, 8.02], [9.677, 9.504, 9.912], [4.935, 7.755, 5.71], [0.576, 4.932, 6.809], [10.242, 9.147, 5.68], [1.006, 7.686, 10.064], [8.492, 0.08, 9.8], [5.792, 2.666, 9.412], [5.98, 1.523, 8.313], [8.962, 6.928, 10.128], [6.093, 0.692, 11.351], [8.85, 4.242, 10.404], [1.3, 2.455, 17.147], [1.67, 0.915, 8.537], [10.326, 1.927, 6.05], [8.086, 10.448, 8.166], [2.148, 4.134, 10.172], [8.152, 0.693, 17.243], [7.134, 6.713, 18.985], [3.865, 4.012, 18.851], [1.777, 4.822, 24.778], [1.942, 10.45, 19.035], [8.782, 6.267, 23.248], [6.479, 1.772, 18.89], [8.662, 1.623, 21.071], [10.6, 7.503, 20.718], [9.903, 2.812, 14.813], [1.658, 3.613, 20.641], [7.025, 2.432, 22.772], [10.603, 2.318, 20.561], [1.77, 2.379, 24.715], [7.169, 4.307, 19.693], [3.526, 3.674, 24.354], [1.834, 6.555, 21.154], [7.027, 3.681, 24.358], [10.525, 0.799, 19.105], [5.28, 10.073, 24.775], [3.37, 2.752, 20.651], [10.524, 7.674, 22.757], [3.497, 7.867, 20.61], [9.056, 8.949, 20.319], [2.722, 10.392, 17.052], [9.046, 9.956, 18.532], [5.32, 10.488, 19.433], [7.03, 10.401, 22.961], [8.783, 10.079, 24.772], [6.848, 2.614, 20.723], [3.53, 5.145, 22.963], [3.775, 6.688, 19.002], [7.206, 7.946, 20.635], [10.526, 10.4, 22.951], [1.852, 1.098, 21.006], [3.525, 2.424, 22.767], [9.796, 3.665, 19.311], [5.28, 1.016, 23.252], [10.53, 8.928, 24.341], [1.778, 1.013, 23.24], [10.518, 2.428, 22.761], [1.566, 8.898, 20.342], [4.21, 10.29, 14.901], [8.766, 6.528, 21.173], [8.778, 2.386, 24.724], [5.28, 6.264, 23.251], [5.133, 3.817, 20.965], [3.531, 8.927, 24.345], [7.04, 7.68, 22.766], [3.533, 7.673, 22.762], [3.532, 10.397, 22.954], [5.274, 4.825, 24.783], [1.78, 9.656, 14.014], [5.322, 6.52, 21.096], [1.779, 7.631, 24.71], [5.436, 9.0, 20.873], [8.554, 6.274, 14.647], [8.65, 4.946, 18.553], [8.789, 7.636, 24.723], [7.029, 5.152, 22.969], [5.313, 1.224, 21.095], [8.778, 1.02, 23.246], [1.779, 6.259, 23.244], [5.345, 5.308, 19.513], [5.273, 2.382, 24.728], [10.525, 0.226, 15.816], [5.285, 7.632, 24.721], [8.779, 4.83, 24.779], [10.528, 5.146, 22.958], [5.566, 5.932, 17.274], [7.035, 8.929, 24.351], [10.525, 3.676, 24.35], [1.781, 10.073, 24.765], [0.717, 1.768, 15.593], [6.603, 7.736, 17.192], [3.618, 6.419, 16.907], [1.558, 6.764, 17.248], [8.676, 8.36, 17.224], [6.976, 9.315, 18.901], [3.453, 1.48, 19.005], [1.492, 7.959, 14.033], [3.118, 4.621, 16.278], [5.444, 0.162, 17.239], [6.851, 1.956, 16.954], [10.481, 7.448, 15.162], [8.43, 5.984, 12.6], [7.122, 7.316, 15.283], [5.438, 0.739, 12.785], [2.164, 1.773, 14.561], [3.38, 2.964, 17.283], [2.742, 7.294, 15.093], [0.391, 8.992, 17.963], [7.382, 1.912, 15.082], [3.456, 0.587, 13.234], [2.343, 7.061, 12.519], [9.207, 5.858, 16.651], [5.174, 2.591, 16.492], [10.061, 6.536, 18.889], [3.097, 9.75, 11.81], [4.637, 8.356, 16.72], [10.396, 7.35, 17.232]]}, "run_times": ["melt and quench of 2 cells with the learned potential PET-MAD, 64 runs (172 atoms): 2,809 to 6,011 s each on 4 vCPUs (AMD EPYC, Intel Xeon).", "r²SCAN relaxation, 128 runs (172 atoms): 131 to 934 s each on 16 vCPUs (AMD EPYC, Intel Xeon).", "HSE06 single point, 4 runs (172 atoms): 763 to 1,164 s each on 16 vCPUs (Intel Xeon)."]}